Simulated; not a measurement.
{"formula": "Ba5Zn4Ga", "space_group": "P4/mmm", "property": "electric field gradients and quadrupole couplings", "method": {"name": "r²SCAN", "program": "dft", "known_error": "In our tests on 74 crystals, 83 quadrupole couplings of various elements lay typically 10% from the measured ones, and within 25% four times in five, though small ones can be far off."}, "notes": ["The gradients are for atoms at rest. Vzz is the tensor's principal value of largest size. A coupling is the size of eQVzz/h, for the isotope's tabulated quadrupole moment Q (Stone, IAEA, INDC(NDS)-0833, 2021). A site's number counts its element's sites in the structure's order."], "caution": "Some of these results are doubtful; see the notes after them.", "values": {"sites": {"Ba1": {"Vzz_1e21_V_per_m2": 0.43, "asymmetry": 0.0, "isotope": "137Ba", "quadrupole_coupling_size_MHz": 2.44, "highest_NQR_line_MHz": 1.22}, "Ba2": {"Vzz_1e21_V_per_m2": -0.83, "asymmetry": 0.0, "isotope": "137Ba", "quadrupole_coupling_size_MHz": 4.73, "highest_NQR_line_MHz": 2.37}, "Ba3": {"Vzz_1e21_V_per_m2": 0.8, "asymmetry": 0.0, "isotope": "137Ba", "quadrupole_coupling_size_MHz": 4.55, "highest_NQR_line_MHz": 2.27}, "Zn1": {"Vzz_1e21_V_per_m2": null}, "Zn2": {"Vzz_1e21_V_per_m2": 0.74, "asymmetry": 0.0, "isotope": "67Zn", "quadrupole_coupling_size_MHz": 2.17, "highest_NQR_line_MHz": 0.651}, "Ga": {"Vzz_1e21_V_per_m2": -2.69, "asymmetry": 0.0, "Vzz_axis": "along c", "isotope": "69Ga", "quadrupole_coupling_size_MHz": 11.1, "highest_NQR_line_MHz": 5.57}}}, "structure": {"cell": {"a": 4.072, "c": 20.402}, "sites": [["Ba", "1a", 0, 0, 0], ["Ba", "2g", 0, 0, 0.2002], ["Ba", "2g", 0, 0, 0.4014], ["Zn", "2h", 0.5, 0.5, 0.0985], ["Zn", "2h", 0.5, 0.5, 0.2996], ["Ga", "1d", 0.5, 0.5, 0.5]], "relaxed_in": "r²SCAN", "starting_structure": "a calculated one from the Alexandria database"}, "ground_state": {"method": "r²SCAN", "program": "dft", "energy_above_hull_meV_per_atom": 51, "magnetic_order": "none"}, "notes_on_the_results": {"notes": ["In 10²¹ V/m², Vzz comes out as −0.2 (asymmetry 0.00) at Zn1. That isn't given as a value, since it changes much with the k-points.", "By Löwdin's projections, Ga's p orbital along the axis of Vzz holds 0.77 electrons, and the two across it 0.62 each on average. These counts move charge from anions to cations, so they compare only between sites with like neighbours, and to about 0.03 electron. In our tests an imbalance of under 0.2 electron followed the gradient poorly.", "At Ba1, Ba2, Ba3 and Zn2, a coarser mesh of k-points may change the gradient by up to a quarter, or by 0.04 × 10²¹ V/m² where it is small."]}, "run_times": {"this_property": ["r²SCAN single point with electric field gradients, 2 runs (10 atoms): 12 s (576 k-points) and 21 s (1,176 k-points) on 16 vCPUs (AMD EPYC).", "r²SCAN single point (10 atoms, 288 k-points): 30 s on 4 vCPUs (AMD EPYC).", "Together these used 11 vCPU-minutes."]}}